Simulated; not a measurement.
{"formula": "Hf3Cu4Si2", "space_group": "P-62m", "property": "surface energy and work function", "of": {"face": "(1 1 -2 1)", "terminations": ["2 Si, with 2 Hf at 0.21 Å beneath it as cut", "2 Cu, with Hf at 0.44 Å beneath it as cut"]}, "method": {"name": "r²SCAN on a slab", "program": "dft", "known_error": "In our r²SCAN tests, work functions were 0.2 eV too low on average and up to 0.7 (37 faces of 16 crystals), and five elements' mean surface energies within 21% of measurement; compounds' are untested."}, "notes": ["The surface stress is rough: in our test on one face of a metal, it went from 0.8 to 1.9 N/m with the mesh and the thickness.", "The cut breaks 18.3 Hf–Cu (2.59 to 3.00 Å), 11.0 Hf–Si (2.74 Å), 9.1 Cu–Cu (2.51 to 2.68 Å), 7.3 Hf–Hf (3.27 Å) and 3.7 Cu–Si (2.41 Å) bonds per nm², for the two new faces together.", "The slab's two sides differ, so its energy and stress are their means, and any pair of numbers is in the order of the terminations.", "The slab is bare and stoichiometric. A learned potential (PET-OMat) chose its cut and starting positions, from which r²SCAN relaxed it, with its middle held. A reconstruction may have been missed, and no other thickness was tried.", "The values leave out spin–orbit coupling."], "structure": {"cell": {"a": 6.264, "c": 3.958}, "sites": [["Hf", "3f", 0.4129, 0, 0], ["Cu", "1a", 0, 0, 0], ["Cu", "3g", 0.7533, 0, 0.5], ["Si", "2d", "1/3", "2/3", 0.5]], "relaxed_in": "r²SCAN", "starting_structure": "a calculated one from the Materials Project", "slab": {"atoms": 45, "thickness_A": 12.3, "surface_cell": {"a": 7.41, "b": 7.41, "gamma": 94.1}}}, "values": {"mean_surface_energy_J_per_m2": 2.06, "work_function_eV": [4.41, 4.23], "mean_tensile_surface_stress_averaged_over_directions_N_per_m": 1.7, "outer_atoms_move_out_from_slab_middle_A": [{"Si": 0.09}, {"Cu": {"least": -0.21, "greatest": 0.01}}]}, "ground_state": {"method": "r²SCAN", "program": "dft", "energy_above_hull_meV_per_atom": 0, "magnetic_order": "none"}, "run_times": {"this_property": ["The learned potential PET-OMat, first guess at the structure, which DFT may not use (9 atoms): 10 s on 4 vCPUs (AMD EPYC).", "The learned potential PET-OMat, screening and relaxations of candidate slabs, 3 runs (at most 112 atoms): from 21 s (1 face) to 3.0 min (11 faces) on 16 vCPUs (AMD EPYC), summing to 4.3 min.", "r²SCAN relaxation in a fixed cell, 3 runs (cell with vacuum): from 26 s (27 atoms, 36 k-points, 5 steps) to 2.7 min (54 atoms, 30 k-points, 6 steps) on 16 vCPUs, summing to 5.5 min.", "r²SCAN relaxation in a fixed cell (27 atoms, 60 k-points, cell with vacuum, 4 steps): 8.7 min on 4 vCPUs (AMD EPYC 7R43).", "r²SCAN single point, 4 runs: from 23 s (27 atoms, 81 k-points, cell with vacuum) to 3.0 min (54 atoms, 70 k-points, cell with vacuum) on 16 vCPUs, summing to 6.8 min.", "r²SCAN single point, 3 runs (9 atoms): from 33 s (1,377 k-points) to 2.6 min (1,512 k-points) on 4 vCPUs, summing to 4.8 min.", "r²SCAN single point (27 atoms, 126 k-points, cell with vacuum): 5 s on one H100 GPU.", "Together these used 5.3 vCPU-hours and 5 s of an H100.", "These runs were for 4 cuts of its faces together."]}}